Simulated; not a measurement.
{"formula": "SmPdSn", "space_group": "Pnma", "property": "Mössbauer parameters", "of": {"nucleus": "119Sn"}, "method": {"name": "r²SCAN", "program": "our DFT code", "known_error": "In our tests its isomer shifts missed 27 measured ones by 0.12 mm/s on average, and its splittings were typically a quarter off, and too large for tin(II)."}, "notes": ["The parameters are for atoms at rest. Velocities are for the γ ray of 23.87 keV. The splitting has the sign of eQVzz, for the excited level's tabulated quadrupole moment Q of −132 mb (Stone, IAEA, INDC(NDS)-0833, 2021).", "The isomer shift is against CaSnO₃ or SnO₂, from the density at the nucleus by a straight line that is fitted to the measured shifts of 27 sites. How well it ranks similar crystals hasn't been tested. Any hyperfine field from the 4f moments of Sm is left out.", "Spin–orbit coupling is left out, which can move the gradients at and beside Sn. In our tests it moved some heavy elements' by next to nothing, and Bi's in Bi₂Se₃ by over half.", "The remaining notes are on the crystal's structure and ground state.", "Sm is calculated as trivalent, with its 4f electrons held in the core, so their moment and levels are left out. Its PAW file is pslibrary's, regenerated with an added f projector that was set by agreement with VASP.", "The ground state's values with spin–orbit coupling are our DFT code's without it, plus the changes that VASP finds in r²SCAN, since our DFT code can't add it with our PAW files that hold 4f electrons in the core."], "caution": "The crystal's structure or ground state is in some doubt; see the notes after the results.", "structure": {"cell": {"a": 7.383, "b": 4.664, "c": 7.968}, "sites": [["Sm", "4c", -0.0108, 0.25, 0.2053], ["Pd", "4c", 0.2005, 0.25, 0.5838], ["Sn", "4c", 0.3077, 0.25, 0.9121]], "relaxed_in": "r²SCAN", "starting_structure": "a measured one from the Crystallography Open Database"}, "values": {"sites": {"Sn": {"isomer_shift_mm_per_s": 1.71, "quadrupole_splitting_mm_per_s": -0.89, "Vzz_1e21_V_per_m2": 10.7, "asymmetry": 0.04, "Vzz_axis": "at 83° to its shortest bond (to Pd)"}}}, "ground_state": {"method": "r²SCAN", "program": "our DFT code", "energy_above_hull_meV_per_atom": 0, "magnetic_order_without_4f_moments": "none"}, "notes_on_the_results": {"notes": ["By Löwdin's projections, Sn's valence shell holds 1.36 s and 3.11 p electrons, of which the p orbital along the axis of Vzz holds 0.98 electrons, and the two across it 1.07 each on average. These counts move charge from anions to cations, so they compare only between sites with like neighbours, and to about 0.03 electron. In our tests an imbalance of under 0.2 electron followed the gradient poorly. In a few test crystals an s electron was worth about +3.6 mm/s of shift, and a p electron −0.4.", "The remaining notes are on the crystal's structure and ground state.", "Learned potentials relaxed some other structures of this formula and put them higher, and DFT didn't calculate them, so one may still be lower."]}, "run_times": {"this_property": ["Our DFT code, r²SCAN single point with electric field gradients, 2 runs (12 atoms): 14 s (320 k-points) and 22 s (672 k-points) on 16 vCPUs (AMD EPYC).", "Our DFT code, r²SCAN single point (12 atoms, 320 k-points): 20 s on 16 vCPUs (AMD EPYC).", "Together these used 15 vCPU-minutes."]}}